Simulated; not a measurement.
{"formula": "ZrRuRhPt", "space_group": "Pmmm", "property": "orbital make-up of the electronic states", "method": {"name": "r²SCAN, with Löwdin's projections of the states", "program": "our DFT code", "known_error": "In our tests on 61 crystals, our DFT code and VASP agreed within 0.05 eV on a centre and 1 point on a share nine times in ten, but another choice of orbitals often changes a share by 10 to 60% of itself, and typically moves a centre by 0.1 eV, or by 0.3 for an early metal's d and 0.7 for a metal's p."}, "notes": ["Our DFT code projects the states on free atoms' orbitals, made orthogonal by Löwdin's method, and our own script averages over energy, so counts and shares are approximate.", "A shell's centre is the mean energy of the middle 80% of its filled states, over all its element's atoms, and its marks are the means around their 10% and 90% points. Its count includes its share of the bonds, so a formally empty shell has one too.", "Energies are from the Fermi level, and states are counted down to −12 eV, or −17 for Zr 4d. A shell may have gaps between its marks, so its centre is a mean and needn't be a level. Weight in a distant band can pull a mark far out, and the centre too.", "Densities of states are of both spins, and are converged to about 5%, except beside narrow peaks and in dips. Those at the Fermi level are averaged over about 0.1 eV, so beside a steep edge they take in its tail.", "The rest of the states lies in shells that aren't named, such as most elements' outer s, or in no orbital, as between the atoms. Most metals' empty p shells aren't projected on, so their neighbours' counts and shares take in part of that weight.", "These states are calculated without spin–orbit coupling, which would split Pt 5d."], "values": {"filled_shells": {"Zr 4d": {"electrons_per_atom": 3.0, "centre_eV": -2.93, "lower_mark_eV": -5.4, "upper_mark_eV": -0.6}, "Ru 4d": {"electrons_per_atom": 7.3, "centre_eV": -2.15, "lower_mark_eV": -4.8, "upper_mark_eV": -0.5}, "Rh 4d": {"electrons_per_atom": 8.2, "centre_eV": -2.68, "lower_mark_eV": -4.9, "upper_mark_eV": -0.9}, "Pt 5d": {"electrons_per_atom": 8.8, "centre_eV": -3.86, "lower_mark_eV": -5.3, "upper_mark_eV": -1.5}}, "states_at_the_fermi_level_per_eV_per_atom": 0.87, "mean_states_per_eV_per_atom_in_ranges_from_the_fermi_level": {"−1.5 to 0 eV": 1.15, "−0.3 to 0 eV": 0.95, "0 to 0.3 eV": 0.7, "0 to 1.5 eV": 0.49}, "shares_at_the_fermi_level_percent": {"Ru 4d": 41, "Rh 4d": 18, "Zr 4d": 14, "Pt 5d": 9, "the rest": 17}, "states_at_the_fermi_level_per_eV_per_atom_of_its_element": {"Zr 4d": 0.48, "Ru 4d": 1.43, "Rh 4d": 0.64, "Pt 5d": 0.32}}, "structure": {"cell": {"a": 3.9, "b": 3.954, "c": 4.016}, "sites": [["Zr", "1a", 0, 0, 0], ["Ru", "1f", 0.5, 0.5, 0], ["Rh", "1d", 0.5, 0, 0.5], ["Pt", "1g", 0, 0.5, 0.5]], "relaxed_in": "r²SCAN", "starting_structure": "a calculated one from the Alexandria database"}, "ground_state": {"method": "r²SCAN", "program": "our DFT code", "energy_above_hull_meV_per_atom": 58, "magnetic_order": "none"}, "notes_on_the_results": {"notes": ["Within 1.5 eV of the Fermi level the density of states, per eV and atom and averaged over about 0.1 eV, is highest (1.56) at the lower end of that range. Within 1.5 eV of the Fermi level it is lowest (0.072) at the upper end of that range."]}, "run_times": {"this_property": ["Our DFT code, r²SCAN single point with density of states (4 atoms, 9×9×9 k-mesh, 4,624-point k-mesh for the density of states): 58 s on 4 vCPUs (Intel Xeon)."]}}